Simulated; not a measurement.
{"formula": "Ti2Pt3Cu3", "space_group": "R32", "property": "plasma frequency and Fermi velocity", "method": {"name": "r²SCAN", "program": "The DFT code and BoltzTraP2 26.3.1", "known_error": "In our tests on 28 metals, its plasma frequencies missed the measured ones by 13% in the median and were mostly too high, most of all in the magnets Fe and FeSn, at 1.7 and 2.6 times the measured."}, "notes": ["BoltzTraP2 interpolated the bands from 213 irreducible k-points. The sums over the Fermi surface are at 300 K, without spin–orbit coupling. The plasma frequency is Drude's, unscreened. All electrons are taken to have one mean free path λ, which isn't calculated. Correlations that make electrons heavier are left out."], "values": {"plasma_frequency_eV": 3.08, "rms_fermi_velocity_1e5_m_per_s": 3.81, "resistivity_times_mean_free_path_1e-16_ohm_m2": 22.0, "lowest_plasma_frequency_eV": 2.58, "highest_plasma_frequency_eV": 3.3, "resistivity_times_mean_free_path_along_best_axis_1e-16_ohm_m2": 19.1, "resistivity_times_mean_free_path_along_worst_axis_1e-16_ohm_m2": 31.7}, "structure": {"cell": {"a": 7.033, "c": 8.006}, "sites": [["Ti", "6c", 0, 0, 0.2383], ["Pt", "9d", 0.7113, 0, 0], ["Cu", "9e", 0.2728, 0, 0.5]], "relaxed_in": "r²SCAN", "starting_structure": "a calculated one from the Alexandria database"}, "ground_state": {"method": "r²SCAN", "program": "dft", "energy_above_hull_meV_per_atom": 67, "magnetic_order": "none"}, "notes_on_the_results": {"notes": ["The plasma frequency is 3.30 eV in the ab plane and 2.58 along c, with a root mean square of 3.08. On their own k-mesh, these sums have 0.36 states per eV and atom at the Fermi level.", "The resistivity times λ is 19.1 × 10⁻¹⁶ Ω m² in the ab plane and 31.7 along c, with a harmonic mean of 22.0."]}, "run_times": {"this_property": ["r²SCAN single point with band energies (8 atoms, 500 k-points, bands at 88 k-points): 27 s on 4 vCPUs (AMD EPYC).", "r²SCAN single point with band energies, 2 runs (8 atoms, 500 k-points): 12 s (bands at 213 k-points) and 17 s (bands at 320 k-points) on 16 vCPUs (AMD EPYC).", "BoltzTraP2, band interpolation and Boltzmann transport, 2 runs (8 atoms, 4 bands): 3 s (88 irreducible k-points) and 4 s (213 irreducible k-points) on 4 vCPUs (AMD EPYC).", "Together these used 10 vCPU-minutes."]}}